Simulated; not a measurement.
{"formula": "In2AlF9", "space_group": "P321", "property": "Seebeck coefficient against doping and temperature", "of": {"carriers": "holes"}, "method": {"name": "Boltzmann equation at a constant relaxation time, on HSE06's bands with spin–orbit coupling, as our own script fitted them to its levels and r²SCAN's", "program": "The DFT code and BoltzTraP2 26.3.1", "known_error": "In our only tests with gaps over 1 eV in r²SCAN, on three oxides and TiCoSb, whose gaps reach 2.2 eV, it fell short of all 14 measured coefficients, typically by a third."}, "notes": ["BoltzTraP2 interpolated the bands from 125 k-points that symmetry leaves distinct, and misses further points near the edges by about 1 meV.", "Each mass is that of one parabolic band with as many holes and the same conductivity or Seebeck coefficient.", "The values without an axis are for grains of all orientations side by side.", "While one sign of carrier conducts, the coefficient depends on how the relaxation time changes with energy, and not on its length. The second set of values has scattering in proportion to the density of states, which in doped crystals missed measurements by more, nearly always falling short, and sometimes had the wrong sign.", "Doping only moves the Fermi level in the static crystal's bands, which is crude at 10²¹ per cm³. Phonon drag and polarons are left out, and whether the crystal can be so doped or so heated isn't calculated.", "The remaining notes are on the crystal's structure and ground state.", "The gap of a halide in r²SCAN is typically 25 to 35% too narrow, by our tests."], "caution": "Some of these results are doubtful; see the notes after them.", "structure": {"cell": {"a": 5.542, "c": 6.933}, "sites": [["In", "2d", "1/3", "2/3", 0.3164], ["Al", "1a", 0, 0, 0], ["F", "3f", 0.5434, 0, 0.5], ["F", "6g", 0.1501, 0.3089, 0.1491]], "relaxed_in": "r²SCAN", "starting_structure": "a calculated one, made by putting other elements into a structure from the Materials Project or the Crystallography Open Database and relaxing it with the learned potential PET-OMat"}, "values": {"net_doping_per_cm3": [1e+18, 1e+19, 1e+20, 1e+21], "seebeck_coefficient_microvolt_per_K": {"300 K": [805, 607, 409, 210], "600 K": [858, 659, 461, 262], "900 K": [888, 690, 491, 293]}, "seebeck_coefficient_with_scattering_by_density_of_states_microvolt_per_K": {"300 K": [749, 551, 356, 176], "600 K": [827, 628, 430, 233], "900 K": [864, 666, 467, 269]}, "seebeck_coefficient_by_axis_microvolt_per_K": {"a": {"300 K": [809, 610, 412, 213], "600 K": [861, 663, 464, 266], "900 K": [892, 694, 495, 297]}, "c": {"300 K": [797, 599, 400, 203], "600 K": [849, 650, 452, 253], "900 K": [878, 679, 481, 282]}}, "conductivity_over_relaxation_time_1e18_per_ohm_m_s": {"300 K": [0.0065, 0.065, 0.64, 6.3], "600 K": [0.0049, 0.049, 0.49, 4.7], "900 K": [0.0037, 0.037, 0.37, 3.6]}, "conductivity_over_relaxation_time_by_axis_1e18_per_ohm_m_s": {"a": {"300 K": [0.0068, 0.068, 0.68, 6.7], "600 K": [0.0053, 0.053, 0.53, 5.1], "900 K": [0.0041, 0.041, 0.41, 3.9]}, "c": {"300 K": [0.0058, 0.058, 0.58, 5.5], "600 K": [0.0041, 0.041, 0.41, 3.9], "900 K": [0.003, 0.03, 0.3, 2.8]}}, "fermi_level_below_the_valence_band_top_eV": {"300 K": [-0.17, -0.11, -0.05, 0.01], "600 K": [-0.41, -0.29, -0.17, -0.05], "900 K": [-0.66, -0.48, -0.3, -0.12]}, "conductivity_mass_in_electron_masses": {"300 K": [4.4, 4.4, 4.4, 4.5], "600 K": [5.8, 5.8, 5.8, 6.0], "900 K": [7.6, 7.6, 7.6, 7.9]}, "seebeck_mass_in_electron_masses": {"300 K": [11, 11, 11, 10], "600 K": [8.4, 8.4, 8.4, 8.1], "900 K": [7.1, 7.1, 7.1, 6.9]}, "highest_power_factor_over_relaxation_time_1e10_W_per_m_K2_s": {"300 K": 28, "600 K": 32, "900 K": 31}, "doping_at_that_power_factor_per_cm3": {"300 K": 1e+21, "600 K": 1e+21, "900 K": 1e+21}, "seebeck_coefficient_at_that_power_factor_microvolt_per_K": {"300 K": 210, "600 K": 262, "900 K": 293}, "gap_of_these_bands_eV": 6.98}, "ground_state": {"method": "r²SCAN", "program": "dft", "energy_above_hull_meV_per_atom": 27, "magnetic_order": "none"}, "notes_on_the_results": {"notes": ["The bands are r²SCAN's, corrected by a fit to HSE06's own levels at 54 k-points. Near the edges the fit misses a point that is left out of it by about 5 meV, on average.", "The bands have a gap of 6.98 eV, against a gap of 5.53 eV in r²SCAN with spin–orbit coupling.", "Within 0.3 eV of their top, the valence bands have maxima at A (one valley), at A (one valley, 0.02 eV lower), at A (one valley, 0.07 eV lower), at a point near k = (0.2, 0.2, 0) (6 valleys, in one spin–orbit branch, 0.15 eV lower) and further off at other points. Here k is in the reciprocal axes of the conventional cell. Valleys with a barrier of under 15 meV between them count as one. Where the coupling parts the spins, a valley that is named for a point may lie beside it.", "The highest power factor is sought among the dopings of 10¹⁷ to 10²¹ per cm³ that give the coefficient the carriers' own sign, and leave the Fermi level within 0.5 eV of the gap. At 300, 600 and 900 K it is still rising at one of those limits."]}, "run_times": {"this_property": ["r²SCAN+SOC single point with band energies, 5 runs (12 atoms, 4×4×4 k-mesh): from 6 s (bands at 18 k-points) to 33 s (bands at 106 k-points) on 16 vCPUs, summing to 81 s.", "Gaussian-process model of a hybrid's correction to the bands, 3 runs: 1 to 3 s each on 4 vCPUs (AMD EPYC), summing to 6 s.", "HSE06+SOC single point with band energies, 2 runs (12 atoms, 18 k-points, light settings): 3.2 min (bands at 20 k-points) and 4.7 min (bands at 28 k-points) on 16 vCPUs.", "BoltzTraP2, band interpolation and Boltzmann transport (12 atoms, 34 bands, 125 irreducible k-points): 13 s on 4 vCPUs (AMD EPYC).", "BoltzTraP2, band interpolation and search for valleys (12 atoms, 34 bands, 125 irreducible k-points): 4 s on 4 vCPUs (AMD EPYC).", "Together these used 2.5 vCPU-hours."]}}